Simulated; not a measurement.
{"title": "SF₆ breaking its S–F bond, on bare Si₀.₅Ge₀.₅(100), with buckled dimers (p(2×2))", "sort": "an etchant's dissociation", "process": "chemical etching, by neutral molecules or atoms in a vacuum, with no ions, light or solvent", "equation": "the surface + SF₆(g) → 2 F (each on 1 Si) + SF₄ (on 1 Ge), where S73–F75 is stretched by over a fifth, where the SF₄ is held only through its F, with no bond from its S to the surface", "notation": "A star marks an atom that is bound to the rest of the solid, a dot a dangling bond, and (g) one molecule or atom in the gas.", "surface": "bare Si₀.₅Ge₀.₅(100), with buckled dimers (p(2×2)).", "molecules": ["SF₆, sulfur hexafluoride"], "series": [{"series": "A molecule breaks one of its bonds on a bare surface (the surface: bare Si₀.₅Ge₀.₅(100), with buckled dimers (p(2×2)))", "what_changes": "the etchant", "here": "SF₆"}, {"series": "A molecule breaks one of its bonds on a bare surface (the etchant: SF₆)", "what_changes": "the surface and its site", "here": "bare Si₀.₅Ge₀.₅(100), with buckled dimers (p(2×2))"}], "method": {"slab": "The slab was cut from the bulk crystal, with 7 atomic layers and an H-capped back. The lowest 2 layers and their H are held. For this record DFT relaxed all but the 32 held atoms of the slab's 72 (Ge₂₈Si₂₈H₁₆), in a periodic cell of 11.07 by 11.07 Å at 90° (1.22 nm²) that is 27.5 Å high. The cell's sides and the held atoms' places were set beforehand, with our DFT code, another plane-wave PAW code.", "dft": "Plane-wave PAW DFT in VASP 6.6.1, with a cutoff of 500 eV, a 2×2 mesh of k-points shifted from Γ by 0.5 and 0.5 of a step, Gaussian smearing of 0.01 eV and a dipole correction. Each gas is one molecule in a box, at the same cutoff. The PAW datasets are VASP's F_GW_new, Ge_GW, Ge_d, H_GW, S_h and Si, whose projectors are applied in real space on slabs. Of an element's two, the one with the d shell as valence is for its atoms in the bonds that the search named, those that leave, those bound to N, O or F before the step, and a gas's. Structures were converged on r²SCAN+rVV10's own forces, to 0.03 eV/Å unless a doubt says otherwise, by our optimiser, in which a learned potential only chooses the next point. Each energy is then a single point from a fresh start, with its total moment held at a whole number. Where a closed shell on a slab had orbitals that polarise easily, or a narrow gap, a start with opposed moments was tried too, and a triplet if that won, if the gap was narrow or, in r²SCAN+rVV10, if one atom had filled and empty levels close together. A molecule with a small gap was tried at other total moments. Other methods began from r²SCAN+rVV10's moments, and on a slab kept an open shell's total. The lowest state is given, and that search can miss a lower one. The values in HSE06-D3(BJ), rev-vdW-DF2 and RPBE are such single points on r²SCAN+rVV10's structures, and not those methods' own minima or saddles. RPBE has no dispersion term, so can put a state that dispersion binds, as it does a large adsorbed molecule, far too high. Short launches in RPBE start each run, seed its spins, and print the charges of r²SCAN+rVV10's orbitals, which they then hold still. Their energies and forces, of which VASP can warn, aren't used. HSE06's exact exchange is on VASP's coarser grid (PRECFOCK = Fast), which by an estimate puts about 1% of such cases off by 0.02 to 0.05 eV, or over 10% of a small value.", "search": "Paths were searched with the potential PET-MAD (PET-MAD-S 1.6, learned from r²SCAN without spin), with D3(BJ) added. From 16 choices of reacting atoms it relaxed 105 poses with the bonds half made, tried to climb from 16 of them to saddles, and drove the bonds from 10 other starts, and found 13 paths, repeats included. The choices were of these sorts: with only F drawn to Ge; with only F drawn to Si; with F drawn to Si and S to Ge; with F drawn to Ge and S to Si; with F drawn to Ge and S to Ge. 4 of the lowest paths were then tried in DFT. The record gives one that runs downhill from the gas if there is one, and otherwise the lowest, preferring those without side reactions. Each saddle has a negative curvature in DFT, and was followed down on both sides. A lower path, or another reaction altogether, may exist. Any barrier between the gas and the path's start wasn't searched for in DFT. Beside those counts, a second search from 31 new starts, with another learned potential, offered DFT no further path. The lowest product was sought from poses of the whole gas, and then by 210 relaxations in another learned potential, with the fragments set down at random sites or as in like cases' products. DFT relaxed 4 of the forms that those searches gave. The times that are listed leave out those searches' runs on the potentials.", "zero_point_terms": "They are harmonic, from the vibrations of 13 atoms at and around the reacting bonds, with all the others held. DFT's are from central differences of 0.03 Å, which soften the turning of an X–H, so that a free H₂'s or HF's reads up to about 200i cm⁻¹. "}, "known_errors": ["This sort of step hasn't been checked against measurements. Where 17 saddles from the same search were set against experiments, mostly for small molecules on silicon and metals, r²SCAN+rVV10's energy from the gas was off by 0.38 eV on average (70% of their mean size), and too low in 16. These checks, and any counts of repeated searches, are from calculations in our DFT code, another code. The quickest 26 of 28 steps that were searched afresh in both codes had the same sort of outcome, though in one a search found only a part of the path. Their r²SCAN+rVV10 barriers and other energies differed by a mean 0.018 eV (under 2%), and by at most 0.05 eV but for two reaction energies (0.13 and 0.28 eV), whose searches probably found different products. The other 2 weren't compared.", "In a random 44 steps with a whole barrier, a harder search from another seed moved that by a mean 0.04 eV (3%), and lowered no highest saddle by over 0.05 eV, but in two it found only a barrier 0.3 or 0.5 eV (5 or 48%) higher. Of eight with a partial or stray path, it lowered one by 1.05 eV (75% of those barriers' mean). Of 11 with no barrier, it gave a saddle in one. ", "Energies are electronic ones, extrapolated to no smearing, with no zero-point, thermal or entropy terms and no spin–orbit coupling. They hold for this slab and coverage, and the slab's size wasn't varied for this case.", "The usual search tries only some starts, at nearby pairs of sites, so for a dissociation it can miss a much easier route, such as an attack from another side or by a farther atom."], "doubts": ["The alloy is one random arrangement, with each layer half Ge and every dimer Si–Ge, whereas Ge gathers at a real face.", "Some of these results are doubtful; see the notes after them."], "reacting_bonds": {"mechanism_searched": "One S–F bond parts. The halves were drawn towards open atoms of the surface, but are free to end anywhere, or to part further.", "site_and_mechanism": "with F drawn to Si and S to Ge", "bonds_to_break": ["F74–S73"], "pairs_that_the_search_drew_together": ["Si53–F74", "Ge50–S73"]}, "outcome": "One saddle was found on the path. The lowest product found with no other bond of the gas parted is F (on 1 Si) + SF₅ (on 1 Ge).", "values": [{"quantity": "barrier", "definition": "The energy of the saddle less that of the path's start.", "eV": {"r²SCAN+rVV10": 0.43, "HSE06-D3(BJ)": 0.74, "rev-vdW-DF2": 0.22, "RPBE": 0.33}, "agreement": "The slab's 3 methods with dispersion span 0.52 eV, or 121% of r²SCAN+rVV10's value.", "zero_point_term_to_add_eV": {"r²SCAN+rVV10": -0.07}}, {"quantity": "saddle's energy from the gas", "definition": "The energy of the saddle less that of the reactants apart. It's negative where the saddle lies below the gas's level.", "eV": {"r²SCAN+rVV10": 0.15, "HSE06-D3(BJ)": 0.46, "rev-vdW-DF2": -0.02, "RPBE": 0.49}, "agreement": "The slab's 3 methods with dispersion lie on both sides of zero, and span 0.48 eV, or 320% of r²SCAN+rVV10's value. RPBE, without dispersion, has the same sign as r²SCAN+rVV10.", "zero_point_term_to_add_eV": {"r²SCAN+rVV10": -0.07}}, {"quantity": "reverse barrier", "definition": "The energy of the saddle less that of the path's end.", "eV": {"r²SCAN+rVV10": 5.01, "HSE06-D3(BJ)": 5.01, "rev-vdW-DF2": 4.73, "RPBE": 4.69}, "agreement": "The slab's 3 methods with dispersion span 0.28 eV, or 6% of r²SCAN+rVV10's value.", "zero_point_term_to_add_eV": {"r²SCAN+rVV10": 0.03}}, {"quantity": "largest rise", "definition": "Each method's own largest rise from one state to a later one, between the reactants and the products, among the states that it calculated. In r²SCAN+rVV10 it's from the path's start to the saddle.", "eV": {"r²SCAN+rVV10": 0.43, "HSE06-D3(BJ)": 0.74, "rev-vdW-DF2": 0.22, "RPBE": 0.49}, "agreement": "The slab's 3 methods with dispersion span 0.52 eV, or 121% of r²SCAN+rVV10's value.", "zero_point_term_to_add_eV": {"r²SCAN+rVV10": -0.07}}, {"quantity": "adsorption energy", "definition": "The energy of the path's start less that of the reactants apart. It's negative where the gas binds, before it reacts. Only places near the reacting sites were searched.", "eV": {"r²SCAN+rVV10": -0.27, "HSE06-D3(BJ)": -0.28, "rev-vdW-DF2": -0.24, "RPBE": 0.16}, "agreement": "The slab's 3 methods with dispersion agree on the sign, and span 0.04 eV, or 15% of r²SCAN+rVV10's value. RPBE, without dispersion, has the opposite sign to r²SCAN+rVV10.", "zero_point_term_to_add_eV": {"r²SCAN+rVV10": 0.0}}, {"quantity": "reaction energy", "definition": "The energy of the path's end less that of the reactants apart. It's negative where the step releases energy. The product is the minimum in which this path ends, and may not be the lowest.", "eV": {"r²SCAN+rVV10": -4.86, "HSE06-D3(BJ)": -4.55, "rev-vdW-DF2": -4.75, "RPBE": -4.2}, "agreement": "The slab's 3 methods with dispersion agree on the sign, and span 0.31 eV, or 6% of r²SCAN+rVV10's value. RPBE, without dispersion, has the same sign as r²SCAN+rVV10.", "zero_point_term_to_add_eV": {"r²SCAN+rVV10": -0.1}}, {"quantity": "reaction energy to the lowest product found, with no further reaction", "definition": "The energy of the same bond's splitting, to the lowest product of a separate search over sites and conformers, which a learned potential proposed and DFT relaxed. No path to that product was calculated. This case's series take this value. In it S73 is bonded to F79, F78, F77, F76, F75 and Ge50; F74 is bonded to Si53. The path's own product is lower, but has reacted further.", "eV": {"r²SCAN+rVV10": -3.52, "HSE06-D3(BJ)": -3.34, "rev-vdW-DF2": -3.44, "RPBE": -2.84}, "agreement": "The slab's 3 methods with dispersion agree on the sign, and span 0.18 eV, or 5% of r²SCAN+rVV10's value. RPBE, without dispersion, has the same sign as r²SCAN+rVV10."}], "rate_constants": {"about": "log₁₀ of rates in s⁻¹ over one saddle at one site, by harmonic transition-state theory. Each takes its method's energies, and r²SCAN+rVV10's quantum vibrations of the atoms that the zero-point terms cover, with those under 50 cm⁻¹ raised to that. The spread is that of the methods with dispersion. It isn't the whole error, since tunnelling, other paths, anharmonic motion and the other atoms' entropy are left out. None is given where a barrier is too low for the theory, or from a molecule that the method binds by under 3kT. They haven't been checked against measurements, and aren't rates of growth or etching.", "tables": [{"of": "From the gas over the saddle. It's for a free site and an ideal gas at 1 Torr, and holds while adsorbed molecules mostly desorb again. None is given where they would mostly fill the site.", "rates": [{"celsius": 25, "log10_per_second": {"r²SCAN+rVV10": 0.2, "HSE06-D3(BJ)": -5.0, "rev-vdW-DF2": 3.1, "RPBE": -5.6}, "spread_in_decades": 8.1}, {"celsius": 250, "log10_per_second": {"r²SCAN+rVV10": 1.4, "HSE06-D3(BJ)": -1.5, "rev-vdW-DF2": 3.1, "RPBE": -1.8}, "spread_in_decades": 4.6}, {"celsius": 600, "log10_per_second": {"r²SCAN+rVV10": 2.4, "HSE06-D3(BJ)": 0.6, "rev-vdW-DF2": 3.4, "RPBE": 0.4}, "spread_in_decades": 2.8}]}, {"of": "From the path's start over the saddle. The molecule can desorb instead, so this doesn't rank gases by how readily they react.", "rates": [{"celsius": 25, "log10_per_second": {"r²SCAN+rVV10": 6.5, "HSE06-D3(BJ)": 1.2, "rev-vdW-DF2": 10.0, "RPBE": null}, "spread_in_decades": 8.8}, {"celsius": 250, "log10_per_second": {"r²SCAN+rVV10": 9.3, "HSE06-D3(BJ)": 6.3, "rev-vdW-DF2": 11.3, "RPBE": null}, "spread_in_decades": 5.0}, {"celsius": 600, "log10_per_second": {"r²SCAN+rVV10": 10.8, "HSE06-D3(BJ)": 9.0, "rev-vdW-DF2": 12.0, "RPBE": null}, "spread_in_decades": 3.0}]}, {"of": "Backwards from the path's end over the saddle. ", "rates": [{"celsius": 25, "log10_per_second": {"r²SCAN+rVV10": -73.0, "HSE06-D3(BJ)": -72.9, "rev-vdW-DF2": -68.3, "RPBE": -67.6}, "spread_in_decades": 4.7}, {"celsius": 250, "log10_per_second": {"r²SCAN+rVV10": -36.4, "HSE06-D3(BJ)": -36.4, "rev-vdW-DF2": -33.7, "RPBE": -33.4}, "spread_in_decades": 2.7}, {"celsius": 600, "log10_per_second": {"r²SCAN+rVV10": -17.0, "HSE06-D3(BJ)": -17.0, "rev-vdW-DF2": -15.4, "RPBE": -15.2}, "spread_in_decades": 1.6}]}]}, "states": {"about": "All of these are r²SCAN+rVV10's, unless a key names another method. An atom's number is its place in the cell, and a bonded neighbour is any atom within about 1.3 times the sum of the covalent radii, which at a saddle can be a mere contact. Energies count from the surface before the step, with any arriving gas far away. An imaginary wavenumber is from DFT's curvature along a direction that the optimiser's model gave, so its size is roughly a lower limit. A slab's gap and edges are those of the whole thin slab at its k-points, surface states and underside included, so they aren't the material's own. Those points omit Γ, so they can overstate even the slab's gap, and serve only to compare states. Where a molecule has no bound empty level, its LUMO is a state of its box. The dipole is the whole cell's, and is positive where its positive end is on top. Bader's charges are left out where their basins were doubtful, and on a slab with covalent bonds between like atoms, where their signs can mislead. Hirshfeld's are on another scale, and are usually several times smaller. ", "in_order": [{"state": "the surface before the step", "is": "a minimum", "bonded_neighbours_Å": {"Ge50": "Si53 2.45, Si47 2.47, Si42 2.50", "Si53": "Ge46 2.36, Ge45 2.38, Ge50 2.45"}, "hirshfeld_charges_e": {"Ge50": -0.06, "Si53": 0.09}, "gap_eV": {"r²SCAN+rVV10": 0.57, "HSE06-D3(BJ)": 0.92}, "band_edges_from_the_vacuum_eV": {"r²SCAN+rVV10": {"highest_filled": -5.29, "lowest_empty": -4.72}, "HSE06-D3(BJ)": {"highest_filled": -5.43, "lowest_empty": -4.51}}, "dipole_e_Å": -0.2}, {"state": "the arriving gas", "is": "a molecule of SF₆", "lengths_Å": {"F74–S73": 1.57}, "bonded_neighbours_Å": {"S73": "F76 1.57, F77 1.57, F78 1.57, F79 1.57, F75 1.57, F74 1.57", "F74": "S73 1.57"}, "hirshfeld_charges_e": {"S73": 0.63, "F74": -0.1}, "homo_lumo_gap_eV": {"r²SCAN+rVV10": 8.13, "HSE06-D3(BJ)": 9.95}}, {"state": "the path's start", "is": "a minimum", "energy_eV": -0.27, "lengths_Å": {"F74–S73": 1.58, "Si53–F74": 3.66, "Ge50–S73": 5.26}, "bonded_neighbours_Å": {"Ge50": "Si53 2.44, Si47 2.46, Si42 2.50", "Si53": "Ge46 2.36, Ge45 2.38, Ge50 2.44", "S73": "F78 1.57, F79 1.57, F76 1.57, F77 1.58, F74 1.58, F75 1.58", "F74": "S73 1.58"}, "hirshfeld_charges_e": {"Ge50": -0.07, "Si53": 0.08, "S73": 0.63, "F74": -0.09}, "gap_eV": {"r²SCAN+rVV10": 0.57, "HSE06-D3(BJ)": 0.92}, "dipole_e_Å": -0.12}, {"state": "the saddle", "is": "a saddle", "energy_eV": 0.15, "lengths_Å": {"F74–S73": 1.84, "Si53–F74": 1.98, "Ge50–S73": 4.63}, "imaginary_wavenumber_per_cm": 415, "bonded_neighbours_Å": {"Ge50": "Si47 2.47, Si53 2.47, Si42 2.50", "Si53": "F74 1.98, Ge45 2.39, Ge46 2.40, Ge50 2.47", "S73": "F79 1.55, F78 1.58, F76 1.59, F75 1.59, F77 1.59, F74 1.84", "F74": "S73 1.84, Si53 1.98"}, "hirshfeld_charges_e": {"Ge50": -0.09, "Si53": 0.1, "S73": 0.63, "F74": -0.1}, "gap_eV": {"r²SCAN+rVV10": 0.37, "HSE06-D3(BJ)": 0.64}, "dipole_e_Å": 0.02}, {"state": "the path's end", "is": "a minimum", "energy_eV": -4.86, "lengths_Å": {"F74–S73": 2.56, "Si53–F74": 1.67, "Ge50–S73": 5.29}, "bonded_neighbours_Å": {"Ge50": "Si47 2.48, Si42 2.48, Si53 2.50", "Si53": "F74 1.67, Ge45 2.40, Ge46 2.40, Ge50 2.50", "S73": "F76 1.53, F79 1.53, F78 1.56, F75 2.11", "F74": "Si53 1.67"}, "hirshfeld_charges_e": {"Ge50": -0.1, "Si53": 0.14, "S73": 0.65, "F74": -0.21}, "gap_eV": {"r²SCAN+rVV10": 0.42, "HSE06-D3(BJ)": 0.71}, "dipole_e_Å": 0.15, "other_bonds_since_the_reactants": "Ge52–F75 and Si55–F77 formed, and S73–F77 parted"}]}, "structures": {"about": "Positions in Å of the reacting groups and the atoms that hold them, with the vacuum along +z. The minima and saddles are r²SCAN+rVV10's. The slab is periodic in its plane, so two bonded atoms may be printed a cell apart.", "the path's start": "Si42 7.01 6.87 13.86; Ge45 9.61 4.20 13.88; Ge46 12.51 7.08 14.02; Si47 9.63 9.51 14.00; Ge50 8.64 7.82 15.50; Ge52 7.90 3.33 15.57; Si53 10.37 6.31 14.66; Si55 11.70 10.35 14.62; S73 11.79 4.55 18.16; F74 12.82 5.10 17.10; F75 10.70 5.56 17.61; F76 12.27 5.63 19.19; F77 11.30 3.47 17.11; F78 12.86 3.54 18.70; F79 10.75 4.01 19.20", "the saddle": "Si42 7.04 6.88 13.89; Ge45 9.60 4.19 13.89; Ge46 12.49 7.10 13.94; Si47 9.64 9.49 14.01; Ge50 8.67 7.81 15.53; Ge52 7.89 3.29 15.54; Si53 10.44 6.22 14.84; Si55 11.71 10.35 14.60; S73 11.13 4.83 18.08; F74 11.40 5.71 16.49; F75 9.57 5.11 17.93; F76 11.30 6.23 18.81; F77 10.97 3.49 17.25; F78 12.70 4.61 18.13; F79 10.92 4.09 19.43", "the path's end": "Si42 7.04 6.93 13.86; Ge45 9.71 4.25 13.76; Ge46 12.36 7.05 14.03; Si47 9.72 9.48 14.01; Ge50 8.66 7.83 15.52; Ge52 7.72 3.31 14.84; Si53 10.43 6.11 15.09; Si55 11.56 10.53 15.06; S73 10.14 3.13 17.47; F74 10.84 5.42 16.56; F75 8.17 3.15 16.72; F76 9.54 4.14 18.45; F77 11.10 0.11 16.50; F78 11.54 3.13 18.15; F79 9.67 1.85 18.17"}, "notes_on_the_results": {"doubts": ["By the path's end, S73–F77 parted too. The search didn't ask for that, and the energies include it."]}, "run_times": ["search for the step's paths with the learned potential PET-MAD and D3(BJ) (79 atoms): 1,771 s on 16 vCPUs (AMD EPYC).", "starts for a second search with the learned potential PET-MAD and D3(BJ) (79 atoms): 289 s on 8 vCPUs (AMD EPYC).", "searches for saddles and their ends with a learned potential, and not DFT (79 atoms): 114 s on one shared H100.", "r²SCAN+rVV10 relaxation in VASP, with the learned potential PET-MAD choosing the steps, 8 runs (72 to 79 atoms): 476 to 1,893 s each on 32 vCPUs (AMD EPYC).", "r²SCAN+rVV10 single point in VASP, after a rough start in RPBE, 11 runs (72 to 79 atoms): 953 to 2,212 s each on 32 vCPUs (AMD EPYC, Intel Xeon).", "r²SCAN+rVV10 relaxation of a molecule in VASP, with the learned potential PET-MAD choosing the steps (7 atoms): 392 s on 8 vCPUs (AMD EPYC).", "r²SCAN+rVV10 single point of a molecule in VASP, after a rough start in RPBE (7 atoms): 112 s on 8 vCPUs (AMD EPYC).", "r²SCAN+rVV10 search for saddles and their ends in VASP, with the learned potential PET-MAD choosing the steps (79 atoms): 15,868 s on 32 vCPUs (AMD EPYC).", "rev-vdW-DF2 single point in VASP, after a rough start in RPBE, 5 runs (72 to 79 atoms): 993 to 1,538 s each on 16 vCPUs (AMD EPYC).", "RPBE single point in VASP, after a rough start in RPBE, 5 runs (72 to 79 atoms): 396 to 857 s each on 16 vCPUs (AMD EPYC).", "HSE06-D3(BJ) single point in VASP, after a rough start in RPBE, 5 runs (72 to 79 atoms): 903 to 18,793 s each on 32 vCPUs (AMD EPYC, Intel Xeon).", "rev-vdW-DF2 single point of a molecule in VASP, after a rough start in RPBE (7 atoms): 43 s on 8 vCPUs (AMD EPYC).", "RPBE single point of a molecule in VASP, after a rough start in RPBE (7 atoms): 21 s on 8 vCPUs (AMD EPYC).", "HSE06-D3(BJ) single point of a molecule in VASP, after a rough start in RPBE (7 atoms): 34 s on 8 vCPUs (Intel Xeon).", "r²SCAN+rVV10 force constants by finite differences in VASP, 4 runs (72 to 79 atoms): 3,265 to 9,842 s each on 32 vCPUs (AMD EPYC, Intel Xeon).", "r²SCAN+rVV10 force constants by finite differences in VASP (7 atoms): 1,352 s on 8 vCPUs (Intel Xeon)."]}